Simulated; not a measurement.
{"formula": "Mg2NbVO6", "space_group": "R3", "property": "band gap and magnetic moments under pressure", "method": {"name": "r²SCAN+U (U = 1 eV on V), from cells of slightly less and more volume with the shape and atoms relaxed, at 0 K", "program": "dft", "known_error": "In our tests of r²SCAN on nine mostly stiff crystals without moments, the gap's dE/d ln V was on average 1.0 eV from the measured one and its dE/dP 7 meV per GPa, though a soft crystal's error per GPa can be many times that, and those tests say nothing of a magnet's slopes."}, "notes": ["The remaining notes are on the crystal's structure and ground state.", "In our tests on oxides, the gap in r²SCAN with a U missed measured ones by 0.5 eV on average, and was about as often too wide as too narrow.", "r²SCAN+U can choose the wrong magnetic order, or give one to a crystal that really has none."], "structure": {"cell": {"a": 5.138, "c": 13.877}, "sites": [["Mg", "3a", 0, 0, 0], ["Mg", "3a", 0, 0, 0.4945], ["Nb", "3a", 0, 0, 0.2069], ["V", "3a", 0, 0, 0.7071], ["O", "9b", 0.0396, 0.3485, 0.2728], ["O", "9b", 0.042, 0.6856, 0.7743]], "relaxed_in": "r²SCAN+U (U = 1 eV on V)", "starting_structure": "a calculated one from the Alexandria database"}, "values": {"gap_slope_with_pressure_meV_per_GPa": -9.5, "gap_slope_with_log_volume_eV": 1.74, "least_direct_gap_slope_with_log_volume_eV": 1.33, "log_moment_slope_with_log_volume": 0.15, "hydrostatic_bulk_modulus_GPa": 184}, "ground_state": {"method": "r²SCAN+U", "program": "dft", "energy_above_hull_meV_per_atom": 39, "band_gap_eV": 1.44, "magnetic_order": "antiferromagnetic"}, "notes_on_the_results": {"notes": ["With 2% less and more volume (steps of 0.02 in ln V), and the shape and atoms relaxed, in the same magnetic order, the pressure changes by +3.84 and −3.51 GPa, which is a bulk modulus of 184 GPa. Each 1% of volume changes a by 0.31% and c by 0.38%.", "The r²SCAN+U gap changes by −36 meV when squeezed and by +34 meV when stretched, so dE/d ln V is 1.74 eV and dE/dP is −9.5 meV per GPa.", "The least direct gap changes by −27 meV when squeezed and by +26 meV when stretched, so its dE/d ln V is 1.33 eV and its dE/dP is −7.2 meV per GPa.", "The integral of the spin density's size, which is 0.21 μB per atom, changes by −0.30% when squeezed and by +0.30% when stretched, so d ln m/d ln V is 0.15."]}, "run_times": {"this_property": ["r²SCAN+U relaxation in a fixed cell, 11 runs (20 atoms, 192 k-points, spin-polarised): from 2.0 min (5 steps) to 6.2 min (9 steps) on 16 vCPUs (AMD EPYC), summing to 35 min.", "r²SCAN+U single point with band energies, 3 runs (20 atoms, 192 k-points, bands at 97 k-points, spin-polarised): 60 to 81 s each on 16 vCPUs (AMD EPYC), summing to 3.4 min.", "Together these used 10 vCPU-hours."]}}